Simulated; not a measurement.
{"series": "Ru adatoms on free-standing monolayers", "what_changes": "the monolayer", "about": "These values are gathered from the members' own records, and the series may have further members that aren't given here. A pair of members is compared in the methods that have both. The methods disagree on it if two put it in opposite orders, each by more than any stated margin, and it's otherwise too close to tell if one is within that margin. Signs are counted likewise. A percentage is null where the mean size is within the margin. Agreement between methods doesn't show that they're right.", "quantities": [{"quantity": "barrier for hopping, in the easiest direction, in eV", "methods_and_checks": ["Plane-wave PAW in the DFT code. Sites and paths were searched on a learned potential that was corrected to each member's first method, and were converged in every semilocal one, while any hybrid's values are single points. A barrier for hopping is the highest saddle on the lowest route that was found from the adatom's lowest site to a copy of it, less that site's energy. On flat faces, mostly of metals, r²SCAN+rVV10's barriers have a median error of 26% against 87 measurements, which misses our mark of 20%. Only 9 of them weren't on metals."], "members": [{"member": "graphene", "r²SCAN+rVV10": 0.499, "rev-vdW-DF2": 0.62, "PBEsol": 0.809}, {"member": "monolayer 1T-HfSe₂", "note": "Its own record lists a doubt.", "r²SCAN+rVV10": 0.948, "rev-vdW-DF2": 0.569, "PBEsol": 0.609, "HSE06": 1.061}, {"member": "monolayer 1T-HfS₂", "note": "Its own record lists a doubt.", "r²SCAN+rVV10": 1.315, "rev-vdW-DF2": 1.354, "PBEsol": 1.091, "HSE06": 1.263}, {"member": "monolayer 1T-PtSe₂", "note": "Its own record lists a doubt.", "r²SCAN+rVV10": 0.808, "rev-vdW-DF2": 0.895, "PBEsol": 0.925, "HSE06": 0.756}, {"member": "monolayer 1T-SnS₂", "note": "Its own record lists a doubt.", "r²SCAN+rVV10": 2.278, "rev-vdW-DF2": 2.538, "PBEsol": 2.673, "HSE06": 2.244}, {"member": "monolayer MoSe₂", "r²SCAN+rVV10": 0.962, "rev-vdW-DF2": 1.037, "PBEsol": 1.174, "HSE06": 0.867}, {"member": "monolayer MoS₂", "r²SCAN+rVV10": 0.875, "rev-vdW-DF2": 0.946, "PBEsol": 1.028, "HSE06": 0.858}, {"member": "monolayer MoTe₂", "note": "Its own record lists a doubt, and the adatom is only metastable on the surface. A rearranged structure has an adsorption energy of -4.13 eV in r²SCAN+rVV10.", "r²SCAN+rVV10": 0.887, "rev-vdW-DF2": 0.943, "PBEsol": 1.047, "HSE06": 0.799}, {"member": "monolayer WSe₂", "r²SCAN+rVV10": 0.92, "rev-vdW-DF2": 1.003, "PBEsol": 1.203, "HSE06": 0.739}, {"member": "monolayer WS₂", "r²SCAN+rVV10": 0.986, "rev-vdW-DF2": 1.049, "PBEsol": 1.24, "HSE06": 0.842}, {"member": "monolayer h-BN", "r²SCAN+rVV10": 0.342, "rev-vdW-DF2": 0.347, "PBEsol": 0.496, "HSE06": 0.302}], "agreement": {"margin": 0.02, "all methods": {"on_each_member's_sign": {"agree": 11, "disagree": 0}, "on_each_pair's_order": {"agree": 37, "disagree": 14, "too_close_to_tell": 4}}, "rev-vdW-DF2 against r²SCAN+rVV10": {"on_each_member's_sign": {"agree": 11, "disagree": 0}, "on_each_pair's_order": {"agree": 47, "disagree": 5, "too_close_to_tell": 3}, "mean_difference": 0.0437, "mean_absolute_difference_as_percent_of_the_mean_size": 11.5, "mean_absolute_difference_in_changes_between_members_as_percent_of_their_mean_size": 28.2}, "PBEsol against r²SCAN+rVV10": {"on_each_member's_sign": {"agree": 11, "disagree": 0}, "on_each_pair's_order": {"agree": 44, "disagree": 9, "too_close_to_tell": 2}, "mean_difference": 0.134, "mean_absolute_difference_as_percent_of_the_mean_size": 24.0, "mean_absolute_difference_in_changes_between_members_as_percent_of_their_mean_size": 47.9}, "HSE06 against r²SCAN+rVV10": {"on_each_member's_sign": {"agree": 10, "disagree": 0}, "on_each_pair's_order": {"agree": 36, "disagree": 4, "too_close_to_tell": 5}, "mean_difference": -0.059, "mean_absolute_difference_as_percent_of_the_mean_size": 7.9, "mean_absolute_difference_in_changes_between_members_as_percent_of_their_mean_size": 18.3}}}, {"quantity": "adsorption energy, in eV", "methods_and_checks": ["Plane-wave PAW in the DFT code. Sites and paths were searched on a learned potential that was corrected to each member's first method, and were converged in every semilocal one, while any hybrid's values are single points. An adsorption energy is from the clean slab and the free atom, and is negative where the atom binds. Against 26 measured adsorption energies of metal atoms, nearly all on metals, r²SCAN+rVV10's median error is 26% (0.53 eV; always guessing the measured median gives 15%), and it binds too strongly in 21. That misses our mark of 10%."], "members": [{"member": "graphene", "r²SCAN+rVV10": -1.402, "rev-vdW-DF2": -1.831, "PBEsol": -2.331}, {"member": "monolayer 1T-HfSe₂", "note": "Its own record lists a doubt.", "r²SCAN+rVV10": -4.346, "rev-vdW-DF2": -4.765, "PBEsol": -5.517, "HSE06+D3(BJ)": -4.094}, {"member": "monolayer 1T-HfS₂", "note": "Its own record lists a doubt.", "r²SCAN+rVV10": -4.534, "rev-vdW-DF2": -4.915, "PBEsol": -5.698, "HSE06+D3(BJ)": -4.254}, {"member": "monolayer 1T-PtSe₂", "note": "Its own record lists a doubt.", "r²SCAN+rVV10": -3.028, "rev-vdW-DF2": -3.5, "PBEsol": -3.969, "HSE06+D3(BJ)": -2.718}, {"member": "monolayer 1T-PtS₂", "note": "Its own record lists a doubt, and the adatom is only metastable on the surface. A rearranged structure has an adsorption energy of -3.86 eV in r²SCAN+rVV10.", "r²SCAN+rVV10": -3.292, "rev-vdW-DF2": -3.851, "PBEsol": -4.301, "HSE06+D3(BJ)": -2.845}, {"member": "monolayer 1T-SnS₂", "note": "Its own record lists a doubt.", "r²SCAN+rVV10": -4.768, "rev-vdW-DF2": -5.659, "PBEsol": -6.162, "HSE06+D3(BJ)": -4.525}, {"member": "monolayer MoSe₂", "r²SCAN+rVV10": -2.456, "rev-vdW-DF2": -2.8, "PBEsol": -3.344, "HSE06+D3(BJ)": -2.383}, {"member": "monolayer MoS₂", "r²SCAN+rVV10": -2.841, "rev-vdW-DF2": -3.191, "PBEsol": -3.76, "HSE06+D3(BJ)": -2.693}, {"member": "monolayer MoTe₂", "note": "Its own record lists a doubt, and the adatom is only metastable on the surface. A rearranged structure has an adsorption energy of -4.13 eV in r²SCAN+rVV10.", "r²SCAN+rVV10": -2.692, "rev-vdW-DF2": -3.014, "PBEsol": -3.571, "HSE06+D3(BJ)": -2.664}, {"member": "monolayer WSe₂", "r²SCAN+rVV10": -2.164, "rev-vdW-DF2": -2.518, "PBEsol": -3.075, "HSE06+D3(BJ)": -2.152}, {"member": "monolayer WS₂", "r²SCAN+rVV10": -2.52, "rev-vdW-DF2": -2.875, "PBEsol": -3.459, "HSE06+D3(BJ)": -2.437}, {"member": "monolayer h-BN", "r²SCAN+rVV10": -0.889, "rev-vdW-DF2": -1.187, "PBEsol": -1.618, "HSE06+D3(BJ)": -0.769}], "agreement": {"margin": 0.02, "all methods": {"on_each_member's_sign": {"agree": 12, "disagree": 0}, "on_each_pair's_order": {"agree": 66, "disagree": 0}}, "rev-vdW-DF2 against r²SCAN+rVV10": {"on_each_member's_sign": {"agree": 12, "disagree": 0}, "on_each_pair's_order": {"agree": 66, "disagree": 0}, "mean_difference": -0.431, "mean_absolute_difference_as_percent_of_the_mean_size": 14.8, "mean_absolute_difference_in_changes_between_members_as_percent_of_their_mean_size": 11.1}, "PBEsol against r²SCAN+rVV10": {"on_each_member's_sign": {"agree": 12, "disagree": 0}, "on_each_pair's_order": {"agree": 66, "disagree": 0}, "mean_difference": -0.989, "mean_absolute_difference_as_percent_of_the_mean_size": 34.0, "mean_absolute_difference_in_changes_between_members_as_percent_of_their_mean_size": 13.5}, "HSE06+D3(BJ) against r²SCAN+rVV10": {"on_each_member's_sign": {"agree": 11, "disagree": 0}, "on_each_pair's_order": {"agree": 55, "disagree": 0}, "mean_difference": 0.181, "mean_absolute_difference_as_percent_of_the_mean_size": 6.0, "mean_absolute_difference_in_changes_between_members_as_percent_of_their_mean_size": 12.0}}}]}